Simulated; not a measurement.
{"formula": "Zn2SiAs3", "space_group": "Imm2", "property": "Bader charges", "method": {"name": "r²SCAN, with Bader's analysis of the density", "program": "our DFT code", "known_error": "In our tests on over 100 crystals, our DFT code's and VASP's mean charges of an element differed by 0.01 e in the median, and by about 0.3 e at most, in perchlorates, where our DFT code's match a calculation with all the electrons."}, "notes": ["Sites are numbered by element in the order of the structure's list, and are given only where an element's atoms differ by 0.05 e or more.", "A Bader charge is not an oxidation state: in a salt it's usually smaller, and in an alloy it also counts how the atoms share the space.", "Our own script averages the atoms' charges, and gives any maximum of the density on a bond between two like atoms of a non-metal or metalloid to those atoms.", "Electrons between the atoms, as in an electride, count as an atom's unless the density has a maximum there."], "structure": {"cell": {"a": 3.622, "b": 12.006, "c": 5.937}, "sites": [["Zn", "4d", 0, 0.3353, 0], ["Si", "2a", 0, 0, 0.0016], ["As", "2b", 0, 0.5, 0.7549], ["As", "4d", 0, 0.1629, 0.7832]], "relaxed_in": "r²SCAN", "starting_structure": "a calculated one from the Alexandria database"}, "values": {"mean_charges_e": {"Zn": 0.56, "Si": 1.43, "As": -0.85}, "charges_of_unlike_sites_e": {"As1": -1.0, "As2": -0.78}, "mean_basin_volumes_Å3": {"Zn": 15.9, "Si": 12.8, "As": 28.2}}, "ground_state": {"method": "r²SCAN", "program": "our DFT code", "energy_above_hull_meV_per_atom": 54, "magnetic_order": "none"}, "run_times": {"this_property": ["Our DFT code, r²SCAN single point with Bader charges (6 atoms, 648 k-points): 29 s on 4 vCPUs (AMD EPYC)."]}}